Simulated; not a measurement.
{"property": "core-level binding energies and their shifts (XPS)", "surface": "α-cristobalite SiO₂(101) with 4.9 single silanols per nm²", "species": "Ti(NEtMe)4 (tetrakis(ethylmethylamido)titanium), after a reaction on the surface. It has become C12H33N4Ti (with H from the slab, bonded to the surface's O). Within the slab 1 O–H bond opened.", "structure_from": "r²SCAN+rVV10 in our DFT code relaxed it, after a search with a learned potential. That search was for the whole adsorbate and met this product on the way, so other products may lie lower, and the barrier to it wasn't calculated. In that functional it lies at -1.99 eV from the clean slab and the free adsorbate.", "series": ["Core levels of the products of the adsorption of compounds of Ti on α-cristobalite SiO₂(101) with 4.9 single silanols per nm², changing the ligands", "Core levels of the products of the adsorption of the compounds M(NEtMe)4 on α-cristobalite SiO₂(101) with 4.9 single silanols per nm², changing the central atom M", "Core levels of the products of the adsorption of Ti(NEtMe)4 on the metals, nitrides and oxides that meet in selective deposition, changing the surface"], "slab": "The slab was cut from the bulk crystal, with two sheets of tetrahedra. Its lowest layers are held at the bulk's places, and their cut bonds are capped with H. Its top was annealed with the learned potential PET-MAD-S 1.6, and r²SCAN+rVV10 then chose among several forms. Here its cell has 64 O, 32 Si, 48 H, Ti, 12 C and 4 N in all, on 1.63 nm², which makes 0.61 of the added species per nm².", "definition": "A binding energy is the energy that takes one electron out of that atom's core shell, with the other electrons relaxed and the nuclei held, as in the main line of an X-ray photoelectron spectrum (XPS). It counts from the clean face's vacuum level, with the substrate's own lines held where they are on the clean face, as spectra are aligned in practice. A measured spectrum counts from the sample's Fermi level, and so lies several eV lower, so it's the distances between the lines here, the substrate's included, that compare with one. A shift is this line less the other, so that a positive one is a higher binding energy. Its initial-state part is the change in the depth of the shell's Kohn–Sham level without a hole, and its final-state part is the rest, which is negative where the hole is better screened. Satellites, multiplets and vibrations are left out.", "method": "Plane-wave PAW DFT in VASP 6.6.1, in r²SCAN, HSE06 and PBEsol, all on that one structure, with a cutoff of 450 eV, real-space projectors, Gaussian smearing of 0.05 eV, the Γ point, and the Coulomb kernel cut off across the vacuum. The PAW files are O, Si_GW, H, Ti_sv, C and N_GW. Each energy is the difference of two self-consistent total energies, with and without the hole (ΔSCF). The hole is spherical and has no spin, and the rest of the core is frozen. The runs have no spin. The electron leaves the slab. Our own classical correction turns the thin slab, with a hole in every cell, into a thick solid with one hole. It treats the hole as a charge in a layered dielectric (after Komsa and Pasquarello, Phys. Rev. Lett. 110, 095505, 2013), whose permittivity is the slab's own answer to a field in r²SCAN. With a hole the bands' fillings are held, with few or no empty bands, so VASP's warnings of too few bands and of their order are expected. The energy is minimised until a step gains under 3 meV, or for at most 16 steps (twice, if those still gain over 30), in PBEsol from the ground state's orbitals, and then in each other functional from the last one's. That aims at the state which grows out of the ground state, though where the hole pulls an empty level down, electrons can drift into it. Charges are Bader's, from critic2, and count the hole's own. They're only a rough guide to a shift, since a hole makes its atom's basin swell, and the border between two atoms of one element moves easily. So a species' gain of Bader electrons overstates what the hole draws from the slab, most of all where its atom is bonded to the surface. A bond here is a distance within about 0.4 Å of the sum of two covalent radii.", "scale": "The calculation gives only differences, so each functional is made to match one measured line of each element, which no shift depends on: Ti 2p3/2 at 453.8 eV from the Fermi level in titanium (as given by the X-Ray Data Booklet), with HSE06 made to match r²SCAN on TiCl4 gas instead; N 1s at 405.52 eV in NH3 gas (as given by Jana and Herbert, 2023); C 1s at 290.84 eV in CH4 gas (as given by Wang and Chong, 2025); O 1s at 539.9 eV in H2O gas (as given by Ozaki et al., 2016); Si 2p3/2 at 107.1 eV in SiH4 gas (our estimate from the 107.3 eV that Ozaki et al., 2016 give for Si 2p, which we take for the doublet's centre). ", "known_errors": "Our lab check was on OH, water and small molecules on oxides, half of them on TiO₂. r²SCAN missed 14 measured shifts between two lines of one element in one sample by 0.30 eV on average, or 11% of their mean size (HSE06 by 0.31 eV and PBEsol by 0.29 eV), and by 1.1 at most, and had the right sign in 14 of the 14 of 0.2 eV or more. It missed 4 distances between lines of unlike elements by 0.34 eV on average, or 0.16% (HSE06 by 0.26 eV and PBEsol by 0.53 eV), and by 0.5 at most. That met our own marks. It had no case like this one, with such a species on this sort of substrate, so these values' errors may be larger. A transition metal's own line in a compound is less sure: r²SCAN missed 6 measured shifts of Ti, Cr, Fe and Co between gases by 0.45 eV on average, or 18% (HSE06 by 0.30 eV). The scale of Ti is set in a metallic crystal, and carries over to other materials less well. On such scales r²SCAN's binding energies of gases were off from measurements by -0.1 to +0.1 eV for Sn, -1.2 to -0.3 eV for Ti, -1.1 to -0.3 eV for Cr, +0.3 to +0.4 eV for Fe and +0.2 to +0.9 eV for Co (at most 0.3%), and no other element was tested. A distance between such a line and another element's has that error too, and shifts between like compounds should be surer. On the molecules by which we chose the PAW files, r²SCAN's shifts differed on average from those of all-electron PySCF, whose whole core relaxes, by 0.09 eV for Ti (3%; 3 molecules; 0.10 eV in the final-state part alone), 0.04 eV for N (1%; 8 molecules; 0.02 eV in the final-state part alone), 0.05 eV for C (1%; 10 molecules; 0.03 eV in the final-state part alone), 0.03 eV for O (2%; 8 molecules; 0.05 eV in the final-state part alone) and 0.18 eV for Si (7%; 6 molecules; 0.11 eV in the final-state part alone). In tests on a few insulators and semiconductors, a line moved by 0.03 eV on average and 0.16 at most with the holes twice as far apart, at the same coverage (21 holes, in PBEsol); by 0.03 eV on average and 0.10 at most with a thicker slab (9 holes, in PBEsol); by 0.01 eV on average and 0.08 at most with a finer k-mesh (15 holes, in PBEsol); by 0.03 eV on average and 0.13 at most with a cutoff of 600 eV and exact projectors (9 holes, in r²SCAN). Between our thin slabs of one compound, the distance of the substrate's own lines from each other varies by up to about 0.4 eV (0.7 in SrTiO₃). No shift of a surface species from a free molecule was checked against measurements, and such a one also has the error of the face's vacuum level. The lines are for this coverage, and include the field of the species in the other cells. In three PBEsol tests outside metals, a quarter of the coverage moved a line by 0.14 to 0.37 eV, or 14 to 27% of the species' change to the vacuum level. A line also depends on its structure: bonds 0.02 Å shorter moved one molecule's Hf 4f by 0.22 eV.", "substrate": {"about": "Its own lines are of a hole on one atom near the clean slab's middle, which is only 4 Å under its outermost atoms, moved by their initial-state shifts to the mean of that element's atoms there.", "binding_energy_eV": {"Si 2p3/2": {"r²SCAN": 108.64, "HSE06": 108.69, "PBEsol": 108.4}, "O 1s": {"r²SCAN": 537.97, "HSE06": 537.95, "PBEsol": 537.94}}, "electronic_permittivity_in_the_slab's_middle_in_r²SCAN": 2.2, "change_of_the_vacuum_level_from_the_clean_face's_in_r²SCAN_eV": -0.71}, "lines": [{"line": "Ti 2p3/2", "atom": "Ti1", "which_is": "Ti in C12H33N4Ti, bonded to 4 N, and to O of the surface", "atoms_like_it_with_itself": 1, "bond_lengths_ang": {"N": [1.9, 1.98, 1.98, 2.28], "surface O": [1.99]}, "height_over_the_clean_face's_outermost_heavy_atom_ang": 1.9, "binding_energy_eV": {"r²SCAN": 461.43, "HSE06": 461.48, "PBEsol": 461.09}, "shifts": [{"from": "free Ti(NEtMe)4's Ti bonded to 4 N", "eV": {"r²SCAN": 0.97, "HSE06": 1.03, "PBEsol": 0.89}, "initial-state_part_in_r²SCAN_eV": 1.68, "final-state_part_in_r²SCAN_eV": -0.71}], "in_r²SCAN": {"bader_charge_without_and_with_the_hole_e": [2.11, 1.83], "species'_gain_of_bader_electrons_with_the_hole": 0.19, "correction_for_the_hole's_images_already_included_eV": 2.3}}, {"line": "N 1s", "atom": "N2", "which_is": "N in C12H33N4Ti, bonded to H, 2 C and Ti", "atoms_like_it_with_itself": 1, "bond_lengths_ang": {"H": [1.02], "C": [1.47, 1.49], "Ti": [2.28]}, "height_over_the_clean_face's_outermost_heavy_atom_ang": 1.6, "binding_energy_eV": {"r²SCAN": 405.14, "HSE06": 405.25, "PBEsol": 405.16}, "shifts": [{"from": "free Ti(NEtMe)4's N bonded to 2 C and Ti", "eV": {"r²SCAN": 2.51, "HSE06": 2.56, "PBEsol": 2.35}, "initial-state_part_in_r²SCAN_eV": 2.44, "final-state_part_in_r²SCAN_eV": 0.07}], "in_r²SCAN": {"bader_charge_without_and_with_the_hole_e": [-1.17, -1.2], "species'_gain_of_bader_electrons_with_the_hole": 0.07, "correction_for_the_hole's_images_already_included_eV": 2.25}}, {"line": "C 1s", "atom": "C3", "which_is": "C in C12H33N4Ti, bonded to 3 H and N", "atoms_like_it_with_itself": 4, "bond_lengths_ang": {"H": [1.09, 1.1, 1.1], "N": [1.45]}, "height_over_the_clean_face's_outermost_heavy_atom_ang": 4.5, "binding_energy_eV": {"r²SCAN": 290.74, "HSE06": 290.77, "PBEsol": 290.71}, "shifts": [{"from": "free Ti(NEtMe)4's C bonded to 3 H and N (the mean of 4 such atoms, at 290.72 eV in r²SCAN, which lie from 290.63 to 290.85)", "eV": {"r²SCAN": 0.02, "HSE06": 0.02, "PBEsol": 0.02}, "initial-state_part_in_r²SCAN_eV": 0.59, "final-state_part_in_r²SCAN_eV": -0.57}], "in_r²SCAN": {"bader_charge_without_and_with_the_hole_e": [0.38, -0.73], "species'_gain_of_bader_electrons_with_the_hole": 0.11, "range_of_the_like_atoms'_initial-state_shifts_from_this_one_eV": [-0.16, 0.36], "correction_for_the_hole's_images_already_included_eV": 2.42}}, {"line": "N 1s", "atom": "N4", "which_is": "N in C12H33N4Ti, bonded to 2 C and Ti", "atoms_like_it_with_itself": 1, "bond_lengths_ang": {"C": [1.45, 1.46], "Ti": [1.98]}, "height_over_the_clean_face's_outermost_heavy_atom_ang": 3.8, "binding_energy_eV": {"r²SCAN": 402.65, "HSE06": 402.69, "PBEsol": 402.82}, "shifts": [{"from": "free Ti(NEtMe)4's N bonded to 2 C and Ti", "eV": {"r²SCAN": 0.02, "HSE06": 0.0, "PBEsol": 0.02}, "initial-state_part_in_r²SCAN_eV": 0.62, "final-state_part_in_r²SCAN_eV": -0.6}], "in_r²SCAN": {"bader_charge_without_and_with_the_hole_e": [-1.21, -1.18], "species'_gain_of_bader_electrons_with_the_hole": 0.13, "correction_for_the_hole's_images_already_included_eV": 2.36}}, {"line": "N 1s", "atom": "N5", "which_is": "N in C12H33N4Ti, bonded to 2 C and Ti", "atoms_like_it_with_itself": 2, "bond_lengths_ang": {"C": [1.45, 1.46], "Ti": [1.9]}, "height_over_the_clean_face's_outermost_heavy_atom_ang": 2.1, "binding_energy_eV": {"r²SCAN": 402.93, "HSE06": 402.99, "PBEsol": 403.07}, "shifts": [{"from": "free Ti(NEtMe)4's N bonded to 2 C and Ti", "eV": {"r²SCAN": 0.3, "HSE06": 0.3, "PBEsol": 0.26}, "initial-state_part_in_r²SCAN_eV": 0.99, "final-state_part_in_r²SCAN_eV": -0.69}], "in_r²SCAN": {"bader_charge_without_and_with_the_hole_e": [-1.21, -1.18], "species'_gain_of_bader_electrons_with_the_hole": 0.1, "range_of_the_like_atoms'_initial-state_shifts_from_this_one_eV": [0.0, 0.1], "correction_for_the_hole's_images_already_included_eV": 2.29}}, {"line": "C 1s", "atom": "C6", "which_is": "C in C12H33N4Ti, bonded to 2 H, N and C", "atoms_like_it_with_itself": 3, "bond_lengths_ang": {"H": [1.09, 1.11], "N": [1.46], "C": [1.53]}, "height_over_the_clean_face's_outermost_heavy_atom_ang": 4.6, "binding_energy_eV": {"r²SCAN": 290.79, "HSE06": 290.84, "PBEsol": 290.8}, "shifts": [{"from": "free Ti(NEtMe)4's C bonded to 2 H, N and C", "eV": {"r²SCAN": 0.03, "HSE06": 0.03, "PBEsol": 0.02}, "initial-state_part_in_r²SCAN_eV": 0.66, "final-state_part_in_r²SCAN_eV": -0.63}], "in_r²SCAN": {"bader_charge_without_and_with_the_hole_e": [0.4, -0.71], "species'_gain_of_bader_electrons_with_the_hole": 0.1, "range_of_the_like_atoms'_initial-state_shifts_from_this_one_eV": [-0.05, 0.04], "correction_for_the_hole's_images_already_included_eV": 2.43}}, {"line": "C 1s", "atom": "C7", "which_is": "C in C12H33N4Ti, bonded to 2 H, N and C", "atoms_like_it_with_itself": 1, "bond_lengths_ang": {"H": [1.09, 1.09], "N": [1.49], "C": [1.52]}, "height_over_the_clean_face's_outermost_heavy_atom_ang": 1.7, "binding_energy_eV": {"r²SCAN": 291.34, "HSE06": 291.39, "PBEsol": 291.27}, "shifts": [{"from": "free Ti(NEtMe)4's C bonded to 2 H, N and C", "eV": {"r²SCAN": 0.58, "HSE06": 0.59, "PBEsol": 0.5}, "initial-state_part_in_r²SCAN_eV": 1.12, "final-state_part_in_r²SCAN_eV": -0.54}], "in_r²SCAN": {"bader_charge_without_and_with_the_hole_e": [0.32, -0.74], "species'_gain_of_bader_electrons_with_the_hole": 0.05, "correction_for_the_hole's_images_already_included_eV": 2.25}}, {"line": "C 1s", "atom": "C8", "which_is": "C in C12H33N4Ti, bonded to 3 H and C", "atoms_like_it_with_itself": 4, "bond_lengths_ang": {"H": [1.09, 1.09, 1.09], "C": [1.53]}, "height_over_the_clean_face's_outermost_heavy_atom_ang": 2.7, "binding_energy_eV": {"r²SCAN": 290.13, "HSE06": 290.15, "PBEsol": 290.11}, "shifts": [{"from": "free Ti(NEtMe)4's C bonded to 3 H and C", "eV": {"r²SCAN": 0.14, "HSE06": 0.14, "PBEsol": 0.1}, "initial-state_part_in_r²SCAN_eV": 0.62, "final-state_part_in_r²SCAN_eV": -0.48}], "in_r²SCAN": {"bader_charge_without_and_with_the_hole_e": [0.0, -1.08], "species'_gain_of_bader_electrons_with_the_hole": 0.07, "range_of_the_like_atoms'_initial-state_shifts_from_this_one_eV": [-0.02, 0.22], "correction_for_the_hole's_images_already_included_eV": 2.31}}, {"line": "O 1s", "atom": "O9", "which_is": "surface O bonded to Si, and to Ti of the species", "atoms_like_it_with_itself": 1, "bond_lengths_ang": {"Si": [1.59], "species Ti": [1.99]}, "height_over_the_clean_face's_outermost_heavy_atom_ang": -0.1, "binding_energy_eV": {"r²SCAN": 535.67, "HSE06": 535.67, "PBEsol": 535.71}, "shifts": [{"from": "the substrate's own line", "eV": {"r²SCAN": -2.3, "HSE06": -2.28, "PBEsol": -2.24}, "initial-state_part_in_r²SCAN_eV": -1.37, "final-state_part_in_r²SCAN_eV": -0.93}], "in_r²SCAN": {"bader_charge_without_and_with_the_hole_e": [-1.5, -0.86], "correction_for_the_hole's_images_already_included_eV": 2.17}}], "agreement_of_the_functionals": {"shifts_whose_sign_they_agree_on": 5, "shifts_whose_sign_they_disagree_on": 0, "other_shifts_within_0.1_eV_of_zero_in_one_or_more": 4, "their_mean_span": "0.07 eV, or 9% of the shifts' mean size"}, "clean_face's_top_atoms'_binding_energies_in_r²SCAN_eV": ["O bonded to H and Si, 0.3 Å deep: 538.52", "O bonded to 2 Si, 1.3 Å deep: 538.13", "O bonded to 2 Si, 1.9 Å deep: 538.04", "O bonded to 2 Si, 2.9 Å deep: 537.98"], "structure": {"about": "In Å, with z along the outward normal. The atoms with lines are numbered, and the rest of the species and the slab's nearest atoms follow.", "cell_ang": [[12.857, 0.0, 0.0], [-2.052, 12.692, 0.0], [0.0, 0.0, 25.0]], "atoms": ["Ti1 0.00 0.00 0.00", "N2 1.21 -1.90 -0.30", "C3 1.55 0.19 2.62", "N4 0.36 -0.28 1.93", "N5 -1.88 -0.06 0.26", "C6 -0.35 -1.25 2.75", "C7 0.27 -3.05 -0.20", "C8 0.61 4.29 0.83", "O9 -0.08 -0.29 -1.97", "H 1.51 -1.84 -1.27", "C -0.76 -0.75 4.13", "H 0.10 -0.57 4.78", "H -1.33 0.17 4.06", "H -1.38 -1.50 4.62", "H -1.24 -1.57 2.21", "H 0.28 -2.15 2.90", "H 2.21 0.73 1.94", "H 1.31 0.87 3.45", "H 2.13 -0.64 3.05", "C -3.51 1.71 0.95", "C -2.57 0.59 1.37", "C -2.80 -0.78 -0.60", "H -3.96 2.17 1.83", "H -4.32 1.36 0.31", "H -2.98 2.49 0.40", "H -1.81 0.99 2.05", "H -3.14 -0.16 1.93", "H -2.26 -1.38 -1.32", "H -3.45 -0.10 -1.15", "H -3.44 -1.44 -0.01", "C 0.20 2.84 1.08", "N 0.60 1.89 0.04", "C 2.02 1.98 -0.31", "H 1.70 4.40 0.77", "H 0.18 4.68 -0.09", "H 0.26 4.91 1.66", "H -0.88 2.79 1.18", "H 0.62 2.52 2.05", "H 2.36 1.04 -0.75", "H 2.65 2.18 0.57", "H 2.22 2.76 -1.05", "C 0.91 -4.43 -0.31", "C 2.40 -2.07 0.54", "H 0.12 -5.18 -0.37", "H 1.53 -4.52 -1.20", "H 1.53 -4.66 0.56", "H -0.26 -2.96 0.75", "H -0.47 -2.92 -1.00", "H 2.98 -1.15 0.53", "H 2.09 -2.29 1.56", "H 3.03 -2.89 0.18", "H -0.10 2.56 -1.19", "Si -0.20 -0.91 -3.43", "O 3.59 -0.24 -1.92", "H -2.55 2.93 -1.95", "O -0.60 3.18 -1.86", "O 0.65 -2.32 -3.57", "H 3.82 -1.18 -1.97", "O 3.87 -3.39 -2.20", "O -1.70 -1.39 -3.85", "O -4.24 -1.51 -3.20", "O 2.03 -4.46 -3.81", "O 0.37 0.10 -4.58", "O -3.49 2.93 -2.21", "H 4.79 -3.44 -1.90", "O -3.02 0.82 -3.78", "O -0.51 -4.69 -3.17", "O 2.40 1.48 -3.57", "Si 3.73 0.61 -3.30", "O -2.06 -6.47 -1.86", "Si -3.15 -0.75 -4.13", "Si 0.55 -3.85 -4.07", "O 1.19 4.85 -3.11", "H -1.74 -7.38 -1.78", "Si 3.59 -4.11 -3.65"]}, "run_times": ["the ground state of a slab in VASP, in PBEsol and then r²SCAN and then HSE06, with its answer to a field (161 atoms): 2,182 s on 16 vCPUs (AMD EPYC).", "a core hole of a slab in VASP, in PBEsol and then r²SCAN and then HSE06, 9 runs (161 atoms): 1,013 to 1,473 s each on 16 vCPUs (AMD EPYC, Intel Xeon)."]}